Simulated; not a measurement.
{"formula": "Mg2SiO4", "space_group": "Pnma", "property": "Bader charges", "method": {"name": "r²SCAN, with Bader's analysis of the density", "program": "our DFT code", "known_error": "In our tests on over 100 crystals, our DFT code's and VASP's mean charges of an element differed by 0.01 e in the median, and by about 0.3 e at most, in perchlorates, where our DFT code's match a calculation with all the electrons."}, "notes": ["A Bader charge is not an oxidation state: in a salt it's usually smaller, and in an alloy it also counts how the atoms share the space.", "Our own script averages the atoms' charges, and gives any maximum of the density on a bond between two like atoms of a non-metal or metalloid to those atoms.", "The remaining notes are on the crystal's structure and ground state.", "The gap in r²SCAN is typically 20 to 30% too narrow, by our tests."], "caution": "The crystal's structure or ground state is in some doubt; see the notes after the results.", "structure": {"cell": {"a": 10.183, "b": 5.974, "c": 4.752}, "sites": [["Mg", "4a", 0, 0, 0], ["Mg", "4c", 0.2233, 0.25, 0.4911], ["Si", "4c", 0.4062, 0.25, 0.9259], ["O", "4c", 0.0535, 0.25, 0.722], ["O", "4c", 0.4084, 0.25, 0.266], ["O", "8d", 0.163, 0.5326, 0.2765]], "relaxed_in": "r²SCAN", "starting_structure": "a measured one from the Crystallography Open Database"}, "values": {"mean_charges_e": {"Mg": 1.77, "Si": 3.3, "O": -1.71}, "mean_basin_volumes_Å3": {"Mg": 4.7, "Si": 2.8, "O": 15.0}}, "ground_state": {"method": "r²SCAN", "program": "our DFT code", "energy_above_hull_meV_per_atom": 0, "magnetic_order": "none"}, "notes_on_the_results": {"notes": ["The remaining notes are on the crystal's structure and ground state.", "Only estimates put some other structures of this formula higher, so one may still be lower. They rest partly on a stored DFT result in ABINIT's r²SCAN, shifted by a fit to the scale of our DFT code's r²SCAN, and partly on structures that a learned potential relaxed, and DFT didn't."]}, "run_times": {"this_property": ["Our DFT code, r²SCAN single point with Bader charges (28 atoms, 140 k-points): 17 s on 16 vCPUs (AMD EPYC)."]}}